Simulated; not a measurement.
{"formula": "Ce7TcBr12", "space_group": "R-3", "property": "a calculation that gave no result", "of": {"calculation": "a hybrid functional", "settings": {"hybrid": "HSE06"}}, "method": {"name": "a hybrid functional, for the crystal as relaxed in r²SCAN+U (U = 1 eV on Ce)", "program": "dft"}, "notes": ["The remaining notes are on the crystal's structure and ground state.", "r²SCAN+U can choose the wrong magnetic order, or give one to a crystal that really has none."], "caution": "The crystal's structure or ground state is in some doubt; see the notes after the results.", "structure": {"cell": {"a": 15.339, "c": 10.851}, "sites": [["Ce", "3a", 0, 0, 0], ["Ce", "18f", 0.0405, 0.1655, 0.3531], ["Tc", "3b", 0, 0, 0.5], ["Br", "18f", 0.021, 0.5826, 0.1592], ["Br", "18f", 0.0443, 0.1745, 0.8318]], "relaxed_in": "r²SCAN+U (U = 1 eV on Ce)", "starting_structure": "a calculated one from the Alexandria database"}, "ground_state": {"method": "r²SCAN+U", "program": "dft", "energy_above_hull_meV_per_atom": 0, "magnetic_order": "antiferromagnetic"}, "notes_on_the_results": {"notes": ["The electrons did not reach self-consistency.", "The remaining notes are on the crystal's structure and ground state.", "The lowest calculated mixture of competing phases rests on the fitted energy of Ce, with which that metal's compounds are usually off by 0.1 eV for each of its atoms, and seldom by over 0.3. Alloys and other metal-rich compounds of Ce are left out in r²SCAN+U, and one of them might lower the mixture.", "The ground state's Fermi level lies less than 0.1 eV above a gap of about 0.7 eV, with 2 electrons between them for every 40 atoms.", "The crystal comes out as a metal with its U, which suits insulators: a U favours moments, and an order of charges or orbitals that would open a gap can be missed."]}, "run_times": {"this_calculation": ["HSE06 single point with band energies, with its SCF unconverged, 2 runs (40 atoms, 4 k-points, bands at 6 k-points, spin-polarised): 5.8 to 11 min each on 32 vCPUs (Intel Xeon).", "PBEsol+U single point, with its SCF unconverged, 3 runs (40 atoms, 4 k-points, spin-polarised): 18 to 59 min each on 16 vCPUs (Intel Xeon), summing to 1.9 h.", "HSE06 single point, with its SCF unconverged, 2 runs (40 atoms, 4 k-points, spin-polarised): 10 to 18 min each on 32 vCPUs (Intel Xeon).", "Together these used 54 vCPU-hours."]}}